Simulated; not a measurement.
{"formula": "CaRuPF", "space_group": "P4/nmm", "property": "plasma frequency and Fermi velocity", "method": {"name": "r²SCAN", "program": "The DFT code and BoltzTraP2 26.3.1", "known_error": "In our tests on 28 metals, its plasma frequencies missed the measured ones by 13% in the median and were mostly too high, most of all in the magnets Fe and FeSn, at 1.7 and 2.6 times the measured."}, "notes": ["BoltzTraP2 interpolated the bands from 6912 irreducible k-points. The sums over the Fermi surface are at 300 K, without spin–orbit coupling. The plasma frequency is Drude's, unscreened. All electrons are taken to have one mean free path λ, which isn't calculated. Correlations that make electrons heavier are left out."], "caution": "Some of these results are doubtful; see the notes after them.", "values": {"plasma_frequency_eV": 2.75, "rms_fermi_velocity_1e5_m_per_s": 4.06, "resistivity_times_mean_free_path_1e-16_ohm_m2": 33.1, "lowest_plasma_frequency_eV": 0.19, "highest_plasma_frequency_eV": 3.37, "resistivity_times_mean_free_path_along_best_axis_1e-16_ohm_m2": 22.2, "resistivity_times_mean_free_path_along_worst_axis_1e-16_ohm_m2": null}, "structure": {"origin_choice": 2, "cell": {"a": 3.973, "c": 8.011}, "sites": [["Ca", "2c", 0.25, 0.25, 0.3446], ["Ru", "2a", 0.75, 0.25, 0], ["P", "2c", 0.25, 0.25, 0.8515], ["F", "2b", 0.75, 0.25, 0.5]], "relaxed_in": "r²SCAN", "starting_structure": "a calculated one, made by putting other elements into a structure from the Materials Project or the Crystallography Open Database and relaxing it with the learned potential PET-OMat"}, "ground_state": {"method": "r²SCAN", "program": "dft", "energy_above_hull_meV_per_atom": 0, "magnetic_order": "none"}, "notes_on_the_results": {"notes": ["The plasma frequency is 3.37 eV in the ab plane and 0.19 along c, with a root mean square of 2.75. On their own k-mesh, these sums have 0.28 states per eV and atom at the Fermi level.", "The resistivity times λ is 22.2 × 10⁻¹⁶ Ω m² in the ab plane and 1700 along c, with a harmonic mean of 33.1. A product of over 999 isn't given as a value, since it is only rough, and the k-mesh's noise can make it far too low.", "A plasma frequency under 0.2 eV may be mostly the k-mesh's noise."]}, "run_times": {"this_property": ["r²SCAN single point with band energies, 2 runs (8 atoms, 384 k-points): 13 s (bands at 164 k-points) and 15 s (bands at 72 k-points) on 4 vCPUs (AMD EPYC).", "r²SCAN single point with band energies, 12 runs (8 atoms, 384 k-points): from 8 s (bands at 400 k-points) to 25 s (bands at 2,304 k-points) on 16 vCPUs (AMD EPYC), summing to 2.8 min.", "BoltzTraP2, band interpolation and Boltzmann transport, 5 runs (8 atoms, 6 bands): from 3 s (72 irreducible k-points) to 48 s (2,556 irreducible k-points) on 4 vCPUs (AMD EPYC), summing to 66 s.", "BoltzTraP2, band interpolation and Boltzmann transport (8 atoms, 6 bands, 6,912 irreducible k-points): 3.1 min on 32 vCPUs (AMD EPYC).", "Together these used 2.5 vCPU-hours."]}}